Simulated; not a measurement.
{"formula": "BaMnAsO6", "space_group": "P312", "property": "band gap", "method": {"name": "HSE06, without phonons or spin–orbit coupling", "program": "The DFT code, with its own PAW data", "known_error": "In our tests on 44 magnetic insulators of 3d metals, HSE06 missed the measured gap, mostly an edge of absorption, by 0.7 eV on average, and was usually too wide."}, "notes": ["HSE06 can hold up moments and open a false gap in a compound that is really a metal, as many with one d electron or a mixed valence are.", "The remaining notes are on the crystal's structure and ground state.", "r²SCAN+U can choose the wrong magnetic order, or give one to a crystal that really has none."], "caution": "The crystal's structure or ground state is in some doubt; see the notes after the results.", "structure": {"cell": {"a": 4.936, "c": 5.832}, "sites": [["Ba", "1a", 0, 0, 0], ["Mn", "1d", "1/3", "2/3", 0.5], ["As", "1f", "2/3", "1/3", 0.5], ["O", "6l", 0.394, 0.0072, 0.3193]], "relaxed_in": "r²SCAN+U (U = 1.7 eV on Mn)", "starting_structure": "a calculated one from the Alexandria database"}, "values": {"band_gap_eV": 0.44, "gap_type": null, "least_direct_gap_eV": null, "sizes_of_the_largest_moments_within_atomic_spheres_μB": {"Mn": 2.51, "O": 0.15}}, "ground_state": {"method": "r²SCAN+U", "program": "dft", "energy_above_hull_meV_per_atom": 121, "band_gap_eV": 0.0, "magnetic_order": "ferromagnetic"}, "notes_on_the_results": {"notes": ["By itself the majority spin has a gap of 0.44 eV, and the minority spin one of 4.30.", "The band edges were sought over the whole zone, but the least direct gap wasn't.", "HSE06's state is the lowest that the DFT code found in a search among other orbitals, spin states and valences, in the ground state's cell and magnetic order.", "It lies 2.9 meV per atom below the state that HSE06 reaches without a search, which has no gap.", "Its electrons have less symmetry than the structure, which wasn't relaxed in that state.", "A distortion would probably widen the gap.", "The search can miss a lower state, and doesn't try orders of the charges or orbitals that need a larger cell.", "The gap is from a k-mesh of 180 points, and changes by under 1% on one of 448.", "The remaining notes are on the crystal's structure and ground state.", "The Mn ions lie on a symmetry axis and, by a rough count from the net moment, may have their d level partly filled, and no run started from a Jahn–Teller distortion that alternates from ion to ion. So r²SCAN+U could have missed a gap that needs such a distortion, or an order of the orbitals or charges.", "The crystal comes out as a metal with its U, which suits insulators: a U favours moments, and an order of charges or orbitals that would open a gap can be missed."]}, "run_times": {"this_property": ["HSE06 single point (9 atoms, 180 k-points, spin-polarised): 46 s on 16 vCPUs (Intel Xeon).", "HSE06 search for a lower state of the electrons (9 atoms, 180 k-points, spin-polarised): 6.2 min on 16 vCPUs (Intel Xeon).", "HSE06 single point with a search for the band edges (9 atoms, 180 k-points, spin-polarised): 43 s on 16 vCPUs (Intel Xeon).", "HSE06 single point with a search for the band edges, on a denser k-mesh (9 atoms, 448 k-points, spin-polarised): 2.0 min on 16 vCPUs (Intel Xeon).", "Together these used 2.6 vCPU-hours."]}}